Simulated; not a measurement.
{"material": "amorphous Ta₀.₈Zr₀.₂O₂.₄ on Si", "family": "amorphous insulators on silicon, germanium and other cubic channels", "design": {"channel": "Si", "host": "Ta", "guest": "Zr", "share": 0.2, "nitrogen": 0}, "what": "band alignment of amorphous Ta₀.₈Zr₀.₂O₂.₄ and Si(001), as the mean of 10 stacks", "method": "A stack is periodic, with two abrupt interfaces on Si(001), and has no native oxide, interlayer, hydrogen or fixed charge. The insulator has just enough extra anions to take the electrons of the faces' cut bonds. The insulator was melted and quenched between the faces by the learned potential PET-MAD, with every mass set to 25 u, under restraints that keep the channel whole, its back bonds free of anions, the anions apart and the film unpolarised. Then r²SCAN relaxed it for up to about eight steps at one k-point, with the channel's inner planes held, and lined up the two sides by the potentials at their atoms. The insulator's edges are medians over 6 cells of the glass alone, which PET-MAD quenched and r²SCAN relaxed. They are from PBE0 with 1/ε∞ of exact exchange, in one snapshot of PET-MAD's zero-point and 300 K vibrations. The channel's edges are HSE06's at r²SCAN's lattice, with the valence edge raised as spin–orbit coupling raises r²SCAN's. The code is our DFT code, but for the channel's lattice and spin–orbit shift and the glass's ε∞, which are VASP's. The optical permittivity is from r²SCAN in VASP.", "check_against_measurements": {"summary": "This method failed its check, against internal photoemission from one group on 12 channels and photoemission from seven groups on silicon. Between channels, a change in the insulator's conduction edge over the channel's valence edge was 0.68 eV off (root mean square), where 0.5 was allowed and predicting no change gives 0.70. A change of insulator was 0.69 eV off for electrons, against 0.64, and 0.87 for holes, against 0.92. Without silica, both were about twice as far off as predicting no change. Against internal photoemission, the conduction edges of insulators other than silica lay 0.5 eV too low on silicon, on average, and 0.5 eV too high on germanium. Barriers for holes were 0.7 eV too high on average, and Al₂O₃'s and HfO₂'s on silicon 0.9 to 2.3 eV too high. Nine of the alloy channels weren't compared, SiGe among them. The channel's gap, which the barrier for electrons subtracts, is unchecked, as are the density, the permittivity and the bonds.", "properties": {}}, "caveats": ["The potential feels no long-range field, and it sets where the ions near the interface end up, and so the interface's dipole. Melting eight pairs again in r²SCAN moved their mean barriers by up to 0.7 eV, and the standard errors leave that out.", "A stack has a gap if r²SCAN gives it over 0.3 eV at its one k-point. The others are averaged in, and the mean is unsound if they are the majority.", "By our own rule, a cell is partly crystallised if its cations' strongest Bragg peak is over half a perfect crystal's. Glassy ones have 0.15 to 0.4 of it, and some lie between.", "The hybrid's gaps of these glasses can miss those of real films by about 2 eV either way. Silica's is 9.9 eV against a measured 8.9 (Afanas'ev and Stesmans, 2000)."], "against_photoemission": "This very pair wasn't compared. In the check's Ta₂O₅ on Si, the barrier for holes is 0.53 eV above one group's measured value. This design may miss by another amount.", "percent_of_stacks_with_a_gap": 100.0, "channel_gap_ev": 1.117, "values": {"electron_barrier_ev": 0.73, "hole_barrier_ev": 3.716, "insulator_gap_ev": 5.563, "density_g_cm3": 6.543, "optical_permittivity": 3.998}, "standard_errors_of_sampling": {"electron_barrier_ev": 0.097, "hole_barrier_ev": 0.1, "insulator_gap_ev": 0.087, "density_g_cm3": 0.109, "optical_permittivity": 0.057}, "standard_deviation_between_stacks_ev": 0.256, "with_the_glass_edges_from": {"r2scan": {"electron_barrier_ev": 0.139, "hole_barrier_ev": 2.795}, "hse06": {"electron_barrier_ev": 0.52, "hole_barrier_ev": 3.475}, "dielectric_dependent_pbe0_at_rest": {"electron_barrier_ev": 0.9, "hole_barrier_ev": 3.864}}, "partly_crystallised_but_counted_with_the_rest": {"stacks": "0 of 10", "cells_of_the_glass": "0 of 6"}, "definitions": "The barrier for holes is the channel's valence edge less the insulator's, and that for electrons is the insulator's conduction edge less the channel's. By our own rule, the glass's valence edge passes over one filled level for every 20 anions, which in oxides usually puts it 0.2 to 0.7 eV under the highest, and with nitrogen can put it further. Its conduction edge passes over up to as many empty levels that are spread over fewer than ten atoms.", "run_times": ["r²SCAN and HSE06 on the channel's crystal in our DFT code (8 atoms): 26 s on 16 vCPUs (Intel Xeon).", "melt, quench and vibrations of the glass with PET-MAD, 6 runs (102 atoms): 1,715 to 2,335 s each on 4 vCPUs (AMD EPYC).", "r²SCAN relaxation of the glass in our DFT code, 6 runs (102 atoms): 155 to 706 s each on 16 vCPUs (AMD EPYC, Intel Xeon).", "levels of the glass in our DFT code, once with HSE06 and twice with dielectric-dependent PBE0, 6 runs (102 atoms): 249 to 494 s each on 16 vCPUs (AMD EPYC, Intel Xeon).", "melt and quench of the insulator on the channel with PET-MAD, 10 runs (206 atoms): 583 to 1,269 s each on 16 vCPUs (AMD EPYC, Intel Xeon).", "r²SCAN relaxation of the stack in our DFT code, 10 runs (206 atoms): 92 to 296 s each on 16 vCPUs (AMD EPYC, Intel Xeon)."]}